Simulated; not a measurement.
{"formula": "Y4Ru3Au", "space_group": "P4/mmm", "property": "optical response and colour of a metal", "method": {"name": "r²SCAN", "program": "dft", "known_error": "In our tests on 21 metals, its reflectance near 633 nm missed the measured one by 4 percentage points in the median, but by 19 to 28 in copper, TiN and AuAl₂, and in an earlier test by 38 in VN."}, "notes": ["The spectrum is that of independent particles, without local fields or spin–orbit coupling. The free electrons' damping isn't calculated, but taken as 0.1 eV. The transitions between bands are smeared by 0.1 eV, and their lifetimes, which would smooth peaks and dips, are left out.", "A reflectance is a flat surface's at normal incidence, and the colour is that of its mirror reflection in daylight. They and ε are means over polarisations. The film is free-standing and has that mean ε, and the sunlight is AM1.5G. The sphere is far smaller than the wavelength, and a value for a range is a mean over photon energy.", "The lowest plasmon is taken as the first energy at which ε₁ rises through zero with an ε₂ under 2, or under 5 if that zero is sharp. The strongest peak of energy loss can lie far higher. Over 8 eV ε₁ often grazes zero, so the plasmon can be many eV wide, and another zero could have counted. Its energy hasn't been tested against measurement."], "values": {"unscreened_plasma_energy_of_free_electrons_eV": 4.69, "least_unscreened_plasma_energy_over_polarisations_eV": 4.39, "polarisation_of_plasmon_and_onset": "along c", "lowest_plasmon_eV": 11.74, "interband_onset_eV": null, "reflectance_percent": {"450 nm": 42, "550 nm": 48, "633 nm": 48, "650 nm": 49}, "permittivity_at_633_nm": {"ε1": -0.75, "ε2": 12}, "interband_ε2": {"0.5 eV": 81, "0.75 eV": 46, "1 eV": 29, "1.25 eV": 20, "1.5 eV": 14, "2 eV": 12, "3 eV": 9.6, "5 eV": 8.5}, "plasmonic_quality_−ε1/ε2_at_633_nm": 0.06, "colour_CIELAB": {"L*": 74, "a*": -3, "b*": 5, "C*": 6}, "sunlight_absorbed_by_an_opaque_piece_percent": 40, "daylight_through_a_10_nm_film_percent": 33, "width_of_hyperbolic_range_eV": 0.0, "absorption_of_a_small_sphere_in_water_um2_per_um3": {"400 to 700 nm": 20, "700 to 1350 nm": 6.6}, "mean_interband_ε2_from_800_to_2500_nm": 34}, "structure": {"cell": {"a": 3.438, "c": 13.788}, "sites": [["Y", "2g", 0, 0, 0.1209], ["Y", "2g", 0, 0, 0.3621], ["Ru", "1c", 0.5, 0.5, 0], ["Ru", "2h", 0.5, 0.5, 0.248], ["Au", "1d", 0.5, 0.5, 0.5]], "relaxed_in": "r²SCAN", "starting_structure": "a guess, made by putting other elements into another crystal's structure, and relaxing or resizing it with learned potentials"}, "ground_state": {"method": "r²SCAN", "program": "dft", "energy_above_hull_meV_per_atom": 5, "magnetic_order": "none"}, "notes_on_the_results": {"notes": ["The free electrons' plasma energy is 4.69 eV (4.4 across c and 5.2 along c). The plasmon is given for light polarised along c, where the crystal conducts best. That polarisation's ε₁ first rises through zero at 2.58 eV, but with an ε₂ of 9.1 that is too damped to count as a plasmon. The lowest zero that is sharp, or has little loss, is the plasmon at 11.74 eV.", "Up to 8 eV, the mean ε₂ of the transitions between bands has a local peak of 14 at 4.4 eV. For light polarised along c, the ε₂ of the transitions between bands is already over 1 at 0.3 eV, the lowest energy that is looked at, so no onset is given. A clear window, in which it stays under 1 just above the plasmon, is looked for only where the plasmon lies under 5 eV.", "At 633 nm, by axis, ε is 0.68 + 13i across c and −3.6 + 9.7i along c. Depending on the polarisation, it reflects 46% across c and 51% along c, a contrast of 5 points.", "Between 0.5 and 5 eV, a small sphere of it in water absorbs with its most prominent peak at 3.00 eV, where its cross-section for each volume is 26 μm² per μm³ and ε is 1.8 + 7.7i for the polarisation that absorbs most. By 5 eV that cross-section has risen further, to 63. The sphere's plasmon needs ε₁ near −3.5 and a small ε₂.", "From 1.92 eV to 2.32 eV, ε₁ is negative for one polarisation and positive for another, and that is the widest of several such stretches. But to count as hyperbolic it has to be larger in size than ε₂ in both, and no such range is 0.05 eV wide. Within that stretch it comes nearest at 2.12 eV, where ε is 2.1 + 15i across c and −1.5 + 9.9i along c."]}, "run_times": {"this_property": ["r²SCAN single point with independent-particle optics (8 atoms, 392 k-points, 140 bands, k·p interpolation between the k-points): 1.7 min on 4 vCPUs (AMD EPYC)."]}}